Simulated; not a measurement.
{"material": "amorphous Al₃₈Hf₃₂Sc₁₆Ta₁₄ oxide", "nominal_atomic_percent": {"Al": 13.57, "Hf": 11.43, "O": 64.29, "Sc": 5.71, "Ta": 5.0}, "how_its_cells_were_made": "The learned potential PET-MAD-S 1.6 cooled 6 melts of about 99 atoms (starting temperature 3800 to 4400 K) at 84 to 96 K/ps, with its pressure corrected to DFT's, to 45% of their starting temperature, and then to 300 K in a few ps. VASP, in r²SCAN+rVV10 without spin, then relaxed each glass's atoms and volume at 0 K. Springs kept the hot anions from pairing. So fast a quench leaves more disorder than a real glass has, and the composition may really crystallise or unmix.", "cell": "Number 1 of 5. One cell's values scatter about the glass's.", "atoms_in_the_cell": {"Al": 13, "Hf": 11, "O": 63, "Sc": 6, "Ta": 5}, "structure": {"method": "A learned potential's quench, last relaxed in r²SCAN+rVV10 by our DFT code.", "cubic_cell_side_angstrom": 10.547, "positions_angstrom": {"Al": [[5.73, 7.8, 6.95], [9.1, 5.09, 8.68], [4.11, 7.29, 3.33], [4.93, 2.83, 0.16], [8.95, 2.32, 7.23], [7.08, 0.99, 9.28], [10.54, 6.76, 0.38], [7.73, 3.37, 4.67], [1.25, 6.19, 8.61], [10.32, 1.19, 9.03], [4.34, 0.1, 4.2], [7.4, 0.88, 2.94], [1.07, 9.14, 9.31]], "Hf": [[1.31, 8.76, 2.82], [3.79, 0.01, 7.58], [6.24, 8.76, 10.32], [2.17, 5.1, 2.99], [1.81, 2.31, 5.01], [2.6, 7.98, 5.91], [8.78, 8.03, 8.02], [0.01, 9.97, 6.05], [9.17, 9.51, 0.91], [10.35, 1.68, 2.55], [5.91, 5.59, 1.49]], "O": [[10.28, 1.11, 7.23], [10.47, 5.27, 9.83], [2.61, 3.99, 1.29], [7.36, 8.84, 1.58], [7.81, 6.19, 8.07], [2.07, 6.58, 7.12], [8.91, 4.63, 4.81], [0.86, 3.23, 3.42], [0.52, 5.39, 1.58], [2.42, 10.28, 9.22], [5.76, 7.4, 2.71], [4.3, 5.44, 2.72], [9.45, 3.94, 7.42], [0.14, 8.97, 7.88], [7.93, 10.06, 3.87], [6.0, 6.77, 10.37], [9.9, 3.13, 1.05], [0.91, 8.56, 4.76], [8.68, 7.27, 3.82], [8.63, 1.77, 8.9], [0.88, 2.57, 9.2], [2.12, 9.84, 6.52], [5.77, 0.82, 8.1], [2.18, 4.73, 9.2], [3.14, 1.33, 3.88], [7.8, 2.12, 5.95], [0.73, 5.79, 4.29], [5.36, 6.07, 7.26], [3.6, 2.18, 9.47], [0.29, 1.02, 4.6], [1.42, 3.78, 6.51], [2.51, 9.78, 1.55], [2.55, 1.6, 6.97], [5.05, 4.52, 10.16], [8.84, 9.02, 6.3], [4.15, 3.62, 7.08], [4.19, 8.62, 7.14], [7.82, 5.17, 2.01], [5.94, 3.59, 4.78], [5.85, 3.53, 1.75], [2.49, 7.13, 2.55], [6.68, 8.44, 8.27], [9.24, 7.8, 10.09], [3.8, 6.63, 4.95], [10.38, 7.87, 1.76], [10.17, 6.38, 7.69], [4.74, 0.56, 5.84], [6.48, 2.06, 10.46], [6.55, 3.59, 7.83], [4.71, 9.98, 10.43], [5.69, 0.93, 3.32], [7.84, 4.54, 9.9], [3.69, 9.01, 3.99], [8.24, 2.45, 3.26], [1.42, 1.71, 1.01], [6.32, 8.04, 5.32], [4.12, 1.76, 1.35], [10.54, 10.25, 2.33], [8.48, 0.9, 1.49], [3.2, 3.85, 4.4], [1.34, 7.48, 9.88], [7.78, 10.01, 9.84], [10.51, 10.34, 10.08]], "Sc": [[10.51, 5.15, 6.04], [7.85, 3.21, 0.96], [4.56, 4.93, 5.61], [5.83, 2.16, 6.57], [9.51, 5.6, 3.13], [4.58, 2.79, 3.15]], "Ta": [[3.03, 0.56, 0.42], [1.05, 3.72, 0.31], [2.59, 3.19, 8.04], [6.26, 5.13, 8.76], [7.24, 8.33, 3.71]]}}, "density": {"method": "The volume that VASP's r²SCAN+rVV10 gave after the learned potential's quench.", "known_error": "It was 4% from the measured density (root mean square) in 45 oxide glasses and dense films.", "g_per_cm3": 6.36}, "thermal_conductivity": {"method": "Calculated by the harmonic theory of Allen and Feldman, in r²SCAN+rVV10 without spin, by our plane-wave PAW DFT code. That relaxed the cell's atoms again at its volume, to 0.003 eV/Å, and found its force constants by perturbation theory, at 500 eV and Γ. They were interpolated to 4×4×4 wavevectors, with the long-ranged forces of the Born charges. A mode's diffusivity sums its couplings to the others by the heat flux, and we gave that sum's delta function a Gaussian's standard deviation of 1.3 meV, which is four spacings of the lower half of the modes. The modes have Bose–Einstein statistics, and the structure is frozen at every temperature. Anharmonicity, the long free paths of sound waves, any electrons' heat and a film's interfaces are left out.", "known_error": "It usually reads low, and it failed its check on films. For about 55 bulk oxide glasses at room temperature, it gave a median 0.8 of the measured value, and 0.65 to 1.1 for eight in ten. About a quarter of those were measured as diffusivities, which we multiplied by our own heat capacities. For 19 oxide and nitride films the median was 0.8 too, but that range was 0.5 to 1.6, and it predicted the changes between one laboratory's films no better than assuming none. In–Zn and In–Ga–Zn oxides read 0.45 to 0.75, and no oxide of Hf or Zr could be checked. Other temperatures are nearly unchecked, and the cold values can be much lower still, as Si₃N₄'s was at 100 K.", "at_300_k_w_per_m_k": 0.92, "along_x_y_and_z_at_300_k_w_per_m_k": [0.859, 0.959, 0.941], "by_temperature_w_per_m_k": {"100 K": 0.407, "150 K": 0.595, "200 K": 0.738, "250 K": 0.843, "300 K": 0.92, "400 K": 1.02, "500 K": 1.07, "600 K": 1.11}}, "dielectric_response": {"method": "Perturbation theory in r²SCAN+rVV10 by our DFT code, on a shifted 2×2×2 mesh, with the ions' part from the harmonic modes at Γ. One soft mode can dominate that part in a cell.", "known_error": "These weren't themselves checked against measurements. In 356 oxide cells both constants were a median 2% above those of a method in VASP, whose static constant erred by about 25% against measured oxides. That one was 1.6 to 1.8 times too high for five of nine films with much La or Zr, and only 0.4 to 0.6 of the four highest measured constants, those of Nb₂O₅, SrTa₂O₆, LaLuO₃ and a bismuth borate.", "electronic_dielectric_constant": 3.86, "static_dielectric_constant": 15.7, "mean_born_charges_e": {"Al": 2.92, "Hf": 4.85, "O": -2.27, "Sc": 3.89, "Ta": 5.73}}, "notes_on_the_results": {"remarks": ["One melt gave no relaxation. The relaxation stalled."]}, "run_times": ["r²SCAN+rVV10 relaxation, perturbation theory with a field and Allen–Feldman sums in our DFT code (98 atoms): 613 s on 16 vCPUs (AMD EPYC)."]}